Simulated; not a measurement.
{"formula": "Ba2Zn7In", "space_group": "P-4m2", "property": "relaxed structure and formation energy", "method": {"name": "r²SCAN", "program": "dft", "known_error": "On alloys and other crystals with few anions or none in our tests, it missed measured formation enthalpies by 0.05 eV per atom and volumes by 1.5% on average. Its competing phases and elements may have used any of our builds. Put on one zero, their energies agreed within 0.13 meV per atom in nine of ten, but about one magnetic run in fifty ended in another state."}, "notes": ["A learned potential took the relaxation's first steps, and DFT finished it. No distortion of lower symmetry was looked for, except any that an order of spins or orbitals brings, so the crystal may be unstable against one.", "The hull is built from a list of measured and predicted phases of these elements, in the same method. Most of those were relaxed by a learned potential and then loosely by DFT, which in a few left the potential's cell as it was.", "The states at the Fermi level are averaged over about 0.1 eV.", "A label such as Zn1 counts that element's sites, in the structure's order.", "The formation energy is relative to bcc Ba, hcp Zn and tetragonal In.", "Our list of phases has no other structure of this formula, so none was compared."], "values": {"formation_energy_eV_per_atom": -0.237, "energy_above_hull_meV_per_atom": 83, "cohesive_energy_eV_per_atom": 1.91, "band_gap_eV": 0.0, "states_at_fermi_level_per_eV_per_atom": 0.7, "unenhanced_sommerfeld_coefficient_mJ_per_K2_per_mol_of_atoms": 1.66, "density_g_per_cm3": 6.17, "volume_Å3_per_atom": 22.78, "magnetic_order": "none", "dimensions_of_bonding": 3, "is_polar": false, "nearest_neighbours_Å": {"Zn–Zn": 2.6, "Zn–In": 2.73, "Ba–Zn": 3.47}, "neighbours": {"Ba": "14 Zn at 3.47 to 3.66 Å and 2 In at 3.66 Å", "Zn1 and Zn2": "8 Zn (4 at 2.60 and 4 at 3.20 Å) and 4 Ba at 3.51 Å", "Zn3": "4 Zn at 2.73 Å, 4 In at 3.20 Å and 4 Ba at 3.66 Å [distorted cuboctahedron]", "Zn4": "3 Zn (2 at 2.73 and 1 at 2.74 Å), 2 In at 2.73 Å and 4 Ba at 3.47 Å", "Zn5": "5 Zn (4 at 2.60 and 1 at 2.74 Å) and 4 Ba at 3.49 Å", "In": "8 Zn (4 at 2.73 and 4 at 3.20 Å) and 4 Ba at 3.66 Å [distorted cuboctahedron]"}, "lowest_mixture_of_other_formulas": [{"formula": "BaZn5", "space_group": "Cmcm", "share_of_atoms": 0.84, "formation_energy_eV_per_atom": -0.26, "structure_is_from": "the Materials Project"}, {"formula": "BaIn2", "space_group": "Imma", "share_of_atoms": 0.12, "formation_energy_eV_per_atom": -0.655, "structure_is_from": "the Materials Project"}, {"formula": "BaIn", "space_group": "Cmcm", "share_of_atoms": 0.04, "formation_energy_eV_per_atom": -0.579, "structure_is_from": "the Materials Project"}], "energy_above_that_mixture_meV_per_atom": 83}, "structure": {"cell": {"a": 4.524, "c": 11.132}, "sites": [["Ba", "2g", 0, 0.5, 0.2412], ["Zn", "1a", 0, 0, 0], ["Zn", "1b", 0.5, 0.5, 0], ["Zn", "1c", 0.5, 0.5, 0.5], ["Zn", "2g", 0, 0.5, 0.6378], ["Zn", "2g", 0, 0.5, 0.884], ["In", "1d", 0, 0, 0.5]], "relaxed_in": "r²SCAN", "before_relaxation": {"source": "a calculated one from the Alexandria database", "space_group": "P-4m2", "cell": {"a": 4.62, "c": 11.037}, "sites": [["Ba", "2g", 0, 0.5, 0.2407], ["Zn", "1a", 0, 0, 0], ["Zn", "1b", 0.5, 0.5, 0], ["Zn", "1c", 0.5, 0.5, 0.5], ["Zn", "2g", 0, 0.5, 0.64], ["Zn", "2g", 0, 0.5, 0.8835], ["In", "1d", 0, 0, 0.5]]}}, "notes_on_the_results": {"notes": ["No lower state came from starting with parallel spins."]}, "run_times": {"relaxation_and_ground_state": ["The learned potential PET-MAD, first guess at the structure, which DFT may not use (10 atoms): 10 s on 4 vCPUs (AMD EPYC).", "r²SCAN single point, 5 runs (10 atoms): from 10 s (144 k-points, light settings) to 28 s (144 k-points, spin-polarised, light settings) on 4 vCPUs (AMD EPYC), summing to 1.8 min.", "r²SCAN relaxation (10 atoms, 192 k-points, 5 steps): 11 s on 16 vCPUs (AMD EPYC).", "r²SCAN single point with band energies (10 atoms, 196 k-points, bands at 121 k-points): 12 s on 16 vCPUs (AMD EPYC).", "Together these used 14 vCPU-minutes."]}}